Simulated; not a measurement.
{"formula": "Sr2AgAu6Ga", "space_group": "C2/m", "property": "Mössbauer parameters", "of": {"nucleus": "197Au"}, "method": {"name": "r²SCAN", "program": "dft", "known_error": "Those of linear gold(I) were 11 to 38% too small, and those of square-planar gold(III) up to 1.9 mm/s off, most of all where the measured one is near zero."}, "notes": ["Spin–orbit coupling is left out, which can move the gradients at and beside Au. In our tests it moved some heavy elements' by next to nothing, and Bi's in Bi₂Se₃ by over half.", "The line was fitted to shifts from −1.47 to +2.45 mm/s, so one outside that range may be further off."], "structure": {"cell": {"a": 12.663, "b": 5.506, "c": 9.093, "beta": 131.75}, "sites": [["Sr", "4i", 0.264, 0, 0.8105], ["Ag", "2a", 0, 0, 0], ["Au", "4i", 0.2497, 0, 0.3916], ["Au", "8j", -0.0026, 0.2485, 0.7354], ["Ga", "2d", 0, 0.5, 0.5]], "relaxed_in": "r²SCAN", "starting_structure": "a calculated one from the Alexandria database"}, "values": {"sites": {"Au1": {"isomer_shift_mm_per_s": null, "quadrupole_splitting_mm_per_s": -2.49, "Vzz_1e21_V_per_m2": -23.3, "asymmetry": 0.22, "Vzz_axis": "at 27° to its shortest bond (to Ga)"}, "Au2": {"isomer_shift_mm_per_s": null, "quadrupole_splitting_mm_per_s": -2.65, "Vzz_1e21_V_per_m2": -24.9, "asymmetry": 0.12, "Vzz_axis": "at 38° to its shortest bond (to Ga)"}}}, "ground_state": {"method": "r²SCAN", "program": "dft", "energy_above_hull_meV_per_atom": 84, "magnetic_order": "none"}, "notes_on_the_results": {"notes": ["The parameters are for atoms at rest. Velocities are for the γ ray of 77.3 keV. The splitting has the sign of eQVzz, for the ground level's tabulated quadrupole moment Q of +547 mb (Stone, IAEA, INDC(NDS)-0833, 2021). A site's number counts its element's sites in the structure's order.", "At Au1 the isomer shift comes out as +3.79 mm/s.", "At Au2 the isomer shift comes out as +3.45 mm/s.", "By Löwdin's projections in the DFT code, Au1's d orbitals hold 9.73 electrons, and dxy + dx²−y² − (dxz + dyz)/2 − dz² is +0.05, with z along the axis of Vzz; Au2's d orbitals hold 9.69 electrons, and dxy + dx²−y² − (dxz + dyz)/2 − dz² is +0.06, with z along the axis of Vzz. These counts move charge from anions to cations, so they compare only between sites with like neighbours, and to about 0.03 electron. A positive imbalance makes Vzz more positive, but uneven p orbitals, which aren't counted, often outweigh it.", "The isomer shift is against a source in Pt, from the density at the nucleus by a straight line that is fitted to the measured shifts of 12 sites. It misses those by nearly a fifth of their range, so the shift isn't given as a value."]}, "run_times": {"this_property": ["r²SCAN single point with electric field gradients (10 atoms, 1,620 k-points): 66 s on 16 vCPUs (Intel Xeon).", "r²SCAN single point with electric field gradients on a coarser k-mesh as a check (10 atoms, 864 k-points): 70 s on 16 vCPUs (Intel Xeon).", "r²SCAN single point (10 atoms, 384 k-points): 27 s on 16 vCPUs (Intel Xeon).", "Together these used 43 vCPU-minutes."]}}